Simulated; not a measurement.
{"formula": "Sr2YS3", "space_group": "Fddd", "property": "Bader charges", "method": {"name": "r²SCAN+rVV10, with Bader's analysis of the density", "program": "our DFT code", "known_error": "In our tests on over 100 crystals, our DFT code's and VASP's mean charges of an element differed by 0.01 e in the median, and by about 0.3 e at most, in perchlorates, where our DFT code's match a calculation with all the electrons."}, "notes": ["A Bader charge is not an oxidation state: in a salt it's usually smaller, and in an alloy it also counts how the atoms share the space.", "Our own script averages the atoms' charges, and gives any maximum of the density on a bond between two like atoms of a non-metal or metalloid to those atoms.", "Electrons between the atoms, as in an electride, count as an atom's unless the density has a maximum there."], "structure": {"origin_choice": 2, "cell": {"a": 8.25, "b": 11.637, "c": 24.563}, "sites": [["Sr", "16g", 0.125, 0.125, 0.043], ["Sr", "16g", 0.125, 0.125, 0.3733], ["Y", "16g", 0.125, 0.125, 0.5414], ["S", "16e", 0.3929, 0.125, 0.125], ["S", "32h", 0.1162, 0.3669, 0.7116]], "relaxed_in": "r²SCAN+rVV10", "starting_structure": "a calculated one from the Alexandria database"}, "values": {"mean_charges_e": {"Sr": 1.43, "Y": 1.88, "S": -1.58}, "mean_basin_volumes_Å3": {"Sr": 18.4, "Y": 15.6, "S": 31.6}}, "ground_state": {"method": "r²SCAN+rVV10", "program": "our DFT code", "energy_above_hull_meV_per_atom": 35, "magnetic_order": "none"}, "run_times": {"this_property": ["Our DFT code, r²SCAN+rVV10 single point with Bader charges (24 atoms, 144 k-points): 32 s on 16 vCPUs (Intel Xeon)."]}}